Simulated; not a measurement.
{"formula": "Ga2VI8", "space_group": "C2/m", "property": "Bader charges", "method": {"name": "r²SCAN+U+rVV10 (U = 1 eV on V), with Bader's analysis of the density", "program": "our DFT code", "known_error": "In our tests on over 100 crystals, our DFT code's and VASP's mean charges of an element differed by 0.01 e in the median, and by about 0.3 e at most, in perchlorates, where our DFT code's match a calculation with all the electrons."}, "notes": ["A Bader charge is not an oxidation state: in a salt it's usually smaller, and in an alloy it also counts how the atoms share the space.", "Our own script averages the atoms' charges, and gives any maximum of the density on a bond between two like atoms of a non-metal or metalloid to those atoms.", "The values leave out spin–orbit coupling.", "The remaining notes are on the crystal's structure and ground state.", "In our tests on five chlorides and bromides, the gap in r²SCAN with a U was up to 1.5 eV too narrow.", "r²SCAN+U+rVV10 can choose the wrong magnetic order, or give one to a crystal that really has none."], "caution": "The crystal's structure or ground state is in some doubt; see the notes after the results.", "structure": {"cell": {"a": 14.384, "b": 8.64, "c": 6.804, "beta": 92.45}, "sites": [["Ga", "4i", 0.1726, 0, 0.6136], ["V", "2a", 0, 0, 0], ["I", "4i", 0.1728, 0, 0.2354], ["I", "4i", 0.3407, 0, 0.7313], ["I", "8j", 0.0811, 0.2295, 0.7586]], "relaxed_in": "r²SCAN+U+rVV10 (U = 1 eV on V)", "starting_structure": "a calculated one from the Open Quantum Materials Database"}, "values": {"mean_charges_e": {"Ga": 1.04, "V": 1.23, "I": -0.41}, "mean_basin_volumes_Å3": {"Ga": 15.3, "V": 13.4, "I": 47.1}}, "ground_state": {"method": "r²SCAN+U+rVV10", "program": "our DFT code", "energy_above_hull_meV_per_atom": 5, "magnetic_order": "antiferromagnetic"}, "notes_on_the_results": {"notes": ["The remaining notes are on the crystal's structure and ground state.", "The crystal's relaxation moved far from the starting structure."]}, "run_times": {"this_property": ["Our DFT code, r²SCAN+U+rVV10 single point with Bader charges (22 atoms, 45 k-points, spin-polarised): 1.7 min on 16 vCPUs (Intel Xeon)."]}}